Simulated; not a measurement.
{"material": "amorphous SiO₂/largely crystalline HfO₂ with an oxide layer of Rb", "family": "dipole layers between amorphous silica and largely crystalline hafnia", "design": {"dopant": "Rb", "codopant": null, "share": 50}, "added_cations_1e14_per_cm2": {"Rb": 7.26}, "method": "Learned potentials made this structure. NEP89 quenched the two films, and PET-MAD relaxed them, and then, with every mass set to 25 u, melted the middle of the stack at 5000 K, held it at 3200 K for 4.5 ps, cooled it to 1400 K in 9 ps and then to 100 K, and relaxed it. r²SCAN at 500 eV (PAW, Γ point, dipole correction) then relaxed it for up to 12 steps, towards 0.12 eV/Å. Atoms tagged 0 stayed where the potentials put them, and those tagged 2 moved as one body. The undoped stacks' and crystalline oxides' values were calculated beforehand in the DFT code, with the same PAW files. A threshold shift is the vacuum step of a blank, which is the same stack with a layer of HfO₂, less this stack's.", "check_against_measurements": "This method missed its check: for six elements, differences between mean shifts were 0.32 V off, where 0.25 was allowed and predicting no change gives 0.44. That supports a large change's direction, and not its size. The other quantities are unchecked. No measured shift was compared for Rb.", "limits": "There is no silicon channel, gate metal or fixed charge, and the layer was put at the interface by hand. The potentials have no explicit long-range electrostatics. PET-MAD's energies favour large dipoles more than r²SCAN's do, so it probably exaggerates differences between layers. The slab's free faces can set its gap. The melt's height is fixed by an assumed volume for each oxide, which the added thickness mostly repeats.", "note": "This is one small glass. Its step scatters from glass to glass by 0.6 to 1.2 V, depending on the layer, so only the mean of many is a prediction. A state's shares are as the DFT code divides it among the atoms, and another division would give other shares.", "zero_of_the_shifts": "The blank only adds HfO₂ to HfO₂, which should shift nothing, yet its vacuum step lies 0.26 ± 0.05 V from that of the stack with no layer, for an unknown cause. So the zero of these shifts is unsure by about that much, and those from the blank were mostly more negative than the measured ones.", "threshold_shift_of_all_cells_V": {"mean": -2.166, "standard_error": 0.126, "cells": 112, "mean_from_the_stack_with_no_layer": -1.906}, "r2SCAN": {"vacuum_step_hafnia_less_silica_eV": 0.466, "slab_gap_eV": 3.386, "highest_filled_state_shares": {"O": 0.96, "Si": 0.0, "Hf": 0.04, "Rb": 0.0}, "lowest_empty_state_shares": {"O": 0.51, "Si": 0.05, "Hf": 0.1, "Rb": 0.34}, "threshold_shift_V": -1.817, "largest_force_left_eV_per_angstrom": 0.226, "dopants": {"Rb": {"effective_coordination_number": 5.14, "oxygen_bond_angstrom": 2.857, "share_of_its_oxygens_on_Si": 0.69, "share_of_its_oxygens_on_Hf": 0.38}}, "Si_O_Si_bridges": 46, "oxygens_on_one_Si": 5, "O_O_bonds": 0}, "structure_from_the_learned_potentials": {"cell_angstrom": [10.5, 10.5, 29.0], "elements": "O O O O Si O O Si O Si O Si O O O O O Si Si O O Si Si Si O Si O O O Si O O O Si Si O O O Si O Si O O Si O Si O O Si O O O O O Si O O O O O O Si O Si Si O O O Si O O Si O O Hf O O O O O Hf O Hf Hf O O O Hf Hf O Hf Hf O O Hf Hf O O O O O O O O O Hf O O Hf Hf O O O O O O O Hf O O O Hf Hf Hf O Hf Hf O O O Hf O O O Hf O O O Hf O Hf O Hf O Rb O O Rb Rb Rb Rb Rb O Rb O Rb", "tags": "111010101100111010101010011111110101000001110000000000011001110011110001112212122212112122222111111122121221212212112121112111222212211221112122111111111111", "positions_angstrom": [[2.672, 6.634, 11.877], [7.683, 7.814, 9.817], [9.439, 2.485, 12.009], [5.884, 2.443, 5.386], [0.37, 2.244, 11.143], [0.564, 1.267, 5.301], [6.748, 2.55, 11.652], [8.22, 1.629, 8.186], [9.046, 5.869, 8.822], [3.011, 5.921, 10.32], [4.979, 0.571, 7.152], [3.121, 4.092, 7.569], [6.033, 0.127, 12.475], [0.563, 9.206, 9.664], [1.033, 8.643, 12.204], [8.508, 2.124, 5.147], [9.102, 9.204, 11.449], [9.2, 8.319, 5.764], [1.621, 8.251, 8.889], [8.0, 7.351, 5.158], [5.612, 0.834, 9.844], [5.835, 0.018, 8.405], [8.374, 7.726, 11.356], [1.862, 1.843, 8.664], [3.276, 1.653, 5.518], [4.365, 7.961, 8.849], [8.364, 2.086, 9.699], [3.261, 4.977, 8.889], [9.618, 6.614, 11.218], [1.903, 7.517, 13.012], [0.148, 4.144, 10.472], [1.746, 6.782, 9.559], [7.012, 6.582, 7.434], [9.536, 5.279, 10.262], [3.934, 6.487, 6.056], [3.1, 8.945, 9.124], [9.583, 1.3, 7.383], [5.411, 6.386, 5.362], [4.66, 1.943, 6.336], [0.157, 7.94, 5.114], [6.974, 6.236, 5.833], [0.431, 0.573, 11.701], [3.076, 2.118, 9.71], [8.188, 2.92, 11.067], [1.915, 0.639, 7.572], [9.534, 1.0, 5.78], [1.792, 3.168, 7.701], [2.84, 7.321, 5.197], [8.152, 7.243, 8.395], [7.395, 0.229, 7.998], [2.162, 9.77, 5.311], [4.149, 7.168, 7.498], [7.429, 4.682, 5.515], [3.195, 5.057, 6.281], [1.643, 8.293, 5.694], [4.293, 2.019, 11.898], [4.429, 6.895, 10.078], [9.048, 9.944, 5.512], [7.467, 2.858, 7.428], [8.154, 4.518, 10.874], [3.546, 4.484, 11.176], [5.717, 1.277, 11.467], [4.41, 3.12, 7.425], [1.981, 0.748, 5.926], [3.161, 2.911, 11.154], [0.553, 1.771, 9.589], [5.615, 8.953, 8.667], [1.741, 2.698, 11.938], [7.337, 3.072, 5.82], [9.196, 7.953, 7.366], [1.437, 8.235, 7.291], [0.165, 9.557, 11.207], [5.286, 0.788, 18.404], [2.237, 8.727, 17.844], [2.199, 0.492, 23.458], [0.446, 6.89, 23.882], [4.213, 3.348, 20.198], [2.202, 9.739, 21.874], [9.168, 2.806, 18.247], [5.7, 9.746, 21.87], [9.198, 0.493, 23.456], [5.699, 7.219, 22.071], [9.816, 10.035, 17.124], [5.699, 0.496, 23.454], [7.756, 5.679, 19.542], [7.394, 8.312, 20.28], [5.699, 1.969, 22.064], [7.334, 1.721, 18.283], [7.45, 8.333, 22.354], [7.45, 4.45, 23.827], [5.699, 5.745, 23.459], [0.451, 3.078, 22.356], [3.95, 4.45, 23.83], [0.501, 3.311, 20.055], [9.124, 7.482, 19.636], [0.725, 1.944, 18.43], [5.727, 8.607, 18.05], [1.244, 6.035, 16.839], [3.8, 7.313, 16.288], [2.3, 3.314, 17.869], [0.449, 4.448, 23.827], [9.2, 7.214, 22.061], [0.154, 0.061, 18.928], [7.452, 6.893, 23.881], [9.07, 8.288, 17.896], [7.45, 3.082, 22.353], [2.199, 7.211, 22.068], [0.345, 9.084, 15.718], [3.948, 8.331, 22.358], [9.134, 4.144, 19.78], [7.45, 9.7, 23.829], [0.448, 9.698, 23.824], [5.842, 3.272, 18.078], [2.199, 1.961, 22.066], [8.05, 0.512, 16.798], [3.921, 8.849, 20.053], [3.947, 6.891, 23.886], [5.917, 4.612, 19.722], [9.2, 1.964, 22.066], [0.422, 8.286, 20.247], [7.388, 3.149, 20.205], [1.543, 5.174, 18.552], [3.949, 3.082, 22.356], [4.04, 7.511, 18.257], [2.888, 8.392, 13.983], [1.925, 9.551, 19.623], [2.199, 5.742, 23.459], [5.699, 4.497, 21.872], [3.949, 1.641, 23.882], [3.951, 9.7, 23.831], [3.989, 2.327, 18.602], [7.448, 1.643, 23.879], [9.197, 9.742, 21.871], [0.377, 1.274, 16.63], [5.964, 9.684, 19.68], [9.2, 4.491, 21.87], [0.449, 1.64, 23.885], [2.76, 6.336, 19.341], [1.839, 7.662, 15.872], [2.514, 1.004, 19.146], [9.199, 5.744, 23.453], [7.525, 0.428, 19.649], [0.45, 8.328, 22.353], [2.202, 4.49, 21.875], [5.107, 6.184, 13.142], [1.112, 6.667, 14.12], [10.226, 5.763, 19.184], [5.324, 9.732, 15.621], [9.535, 5.223, 13.672], [8.426, 0.131, 13.72], [1.669, 0.749, 14.34], [3.715, 9.58, 11.672], [7.457, 7.386, 12.578], [5.989, 4.584, 9.227], [5.196, 5.912, 18.521], [7.174, 6.564, 16.819]]}, "structure_after_r2SCAN": {"cell_angstrom": [10.5, 10.5, 29.0], "elements": "O O O O Si O O Si O Si O Si O O O O O Si Si O O Si Si Si O Si O O O Si O O O Si Si O O O Si O Si O O Si O Si O O Si O O O O O Si O O O O O O Si O Si Si O O O Si O O Si O O Hf O O O O O Hf O Hf Hf O O O Hf Hf O Hf Hf O O Hf Hf O O O O O O O O O Hf O O Hf Hf O O O O O O O Hf O O O Hf Hf Hf O Hf Hf O O O Hf O O O Hf O O O Hf O Hf O Hf O Rb O O Rb Rb Rb Rb Rb O Rb O Rb", "tags": "111010101100111010101010011111110101000001110000000000011001110011110001112212122212112122222111111122121221212212112121112111222212211221112122111111111111", "positions_angstrom": [[2.908, 6.644, 11.768], [7.724, 7.828, 9.829], [9.452, 2.416, 11.957], [5.884, 2.443, 5.386], [0.38, 2.039, 11.169], [0.564, 1.267, 5.301], [6.718, 2.604, 11.562], [8.22, 1.629, 8.186], [9.052, 5.883, 8.835], [3.084, 5.879, 10.275], [4.979, 0.571, 7.152], [3.121, 4.092, 7.569], [6.157, 0.273, 12.567], [0.535, 9.098, 9.676], [1.218, 8.592, 12.197], [8.508, 2.124, 5.147], [9.178, 9.072, 11.576], [9.2, 8.319, 5.764], [1.651, 8.21, 8.902], [8.0, 7.351, 5.158], [5.617, 0.781, 9.871], [5.835, 0.018, 8.405], [8.38, 7.642, 11.392], [1.862, 1.843, 8.664], [3.276, 1.653, 5.518], [4.38, 7.956, 8.842], [8.384, 2.045, 9.695], [3.308, 4.937, 8.879], [9.617, 6.557, 11.273], [2.142, 7.461, 12.928], [0.218, 4.186, 10.441], [1.79, 6.724, 9.529], [7.012, 6.582, 7.434], [9.577, 5.269, 10.269], [3.934, 6.487, 6.056], [3.117, 8.912, 9.194], [9.583, 1.3, 7.383], [5.411, 6.386, 5.362], [4.66, 1.943, 6.336], [0.157, 7.94, 5.114], [6.974, 6.236, 5.833], [0.424, 0.445, 11.707], [3.081, 2.09, 9.696], [8.198, 2.907, 11.04], [1.915, 0.639, 7.572], [9.534, 1.0, 5.78], [1.792, 3.168, 7.701], [2.84, 7.321, 5.197], [8.152, 7.243, 8.395], [7.395, 0.229, 7.998], [2.162, 9.77, 5.311], [4.149, 7.168, 7.498], [7.429, 4.682, 5.515], [3.195, 5.057, 6.281], [1.643, 8.293, 5.694], [4.278, 1.988, 11.914], [4.528, 6.794, 9.953], [9.048, 9.944, 5.512], [7.467, 2.858, 7.428], [8.197, 4.488, 10.84], [3.496, 4.413, 11.159], [5.709, 1.294, 11.477], [4.41, 3.12, 7.425], [1.981, 0.748, 5.926], [3.139, 2.846, 11.15], [0.56, 1.711, 9.593], [5.628, 8.947, 8.64], [1.721, 2.592, 11.943], [7.337, 3.072, 5.82], [9.196, 7.953, 7.366], [1.437, 8.235, 7.291], [0.228, 9.405, 11.246], [5.747, 0.306, 18.116], [2.71, 8.218, 17.569], [2.664, -0.001, 23.124], [0.912, 6.397, 23.548], [4.669, 2.86, 19.862], [2.668, 9.245, 21.539], [9.62, 2.314, 17.942], [6.165, 9.253, 21.536], [9.664, -0.0, 23.122], [6.165, 6.726, 21.737], [10.186, 9.609, 16.857], [6.164, 0.002, 23.12], [8.221, 5.183, 19.196], [7.844, 7.803, 19.947], [6.164, 1.476, 21.73], [7.761, 1.264, 18.023], [7.916, 7.839, 22.02], [7.915, 3.957, 23.493], [6.164, 5.252, 23.124], [0.916, 2.585, 22.022], [4.416, 3.956, 23.496], [1.001, 2.873, 19.672], [9.597, 6.998, 19.335], [1.193, 1.47, 18.085], [6.186, 8.12, 17.708], [1.643, 5.5, 16.553], [4.197, 6.774, 15.964], [2.779, 2.822, 17.499], [0.915, 3.955, 23.493], [9.665, 6.721, 21.727], [0.634, -0.398, 18.598], [7.918, 6.399, 23.546], [9.514, 7.828, 17.609], [7.916, 2.589, 22.019], [2.665, 6.718, 21.733], [0.721, 8.666, 15.506], [4.414, 7.837, 22.023], [9.599, 3.673, 19.457], [7.915, 9.207, 23.494], [0.913, 9.205, 23.49], [6.286, 2.799, 17.735], [2.665, 1.468, 21.732], [8.419, 0.087, 16.488], [4.388, 8.328, 19.721], [4.413, 6.398, 23.552], [6.382, 4.136, 19.384], [9.666, 1.471, 21.732], [0.897, 7.822, 19.908], [7.838, 2.662, 19.861], [2.0, 4.638, 18.287], [4.414, 2.588, 22.021], [4.525, 6.991, 17.934], [3.169, 8.242, 13.912], [2.405, 9.094, 19.344], [2.664, 5.248, 23.125], [6.164, 4.004, 21.538], [4.414, 1.148, 23.548], [4.416, 9.206, 23.497], [4.448, 1.856, 18.266], [7.914, 1.15, 23.545], [9.662, 9.249, 21.536], [0.756, 0.858, 16.289], [6.437, 9.18, 19.359], [9.666, 3.998, 21.535], [0.915, 1.146, 23.551], [3.269, 5.781, 19.0], [2.206, 7.243, 15.743], [2.993, 0.516, 18.799], [9.664, 5.251, 23.119], [7.998, -0.077, 19.335], [0.916, 7.834, 22.019], [2.667, 3.997, 21.54], [4.954, 5.493, 13.561], [1.432, 6.44, 13.935], [10.702, 5.292, 18.905], [5.642, 9.452, 15.463], [10.498, 4.378, 13.846], [8.629, 0.22, 13.725], [2.173, 0.327, 14.066], [5.052, 8.598, 11.912], [7.328, 7.338, 12.505], [6.023, 4.56, 9.251], [5.708, 5.416, 18.133], [7.69, 6.183, 16.435]]}, "run_times": ["melt and quench of 2 cells with the learned potential PET-MAD, 64 runs (156 atoms): 2,021 to 5,232 s each on 4 vCPUs (AMD EPYC, Intel Xeon).", "r²SCAN relaxation, 121 runs (156 atoms): 140 to 1,164 s each on 16 vCPUs (AMD EPYC, Intel Xeon).", "HSE06 single point, 4 runs (156 atoms): 389 to 1,005 s each on 16 vCPUs (AMD EPYC, Intel Xeon)."]}